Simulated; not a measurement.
{"formula": "K2Na2P2S6", "space_group": "C2/m", "property": "effective masses", "method": {"name": "r²SCAN+rVV10 without spin–orbit coupling or phonons, as the bare bands' conductivity masses, averaged over each edge's carriers at 300 K", "program": "The DFT code and BoltzTraP2 26.3.1", "known_error": "In our tests against HSE06 with spin–orbit coupling, r²SCAN's mean masses were 8% off for the electrons of 12 semiconductors and 13% off for the holes of nine, which were mostly too light."}, "notes": ["A carrier's mass is the harmonic mean over directions.", "The distance to the next band is the least at one k-point, among the states within 0.1 eV of the edge.", "Coordinates of k are in the reciprocal axes of the conventional cell.", "The remaining notes are on the crystal's structure and ground state.", "The gap in r²SCAN+rVV10 is typically 20 to 30% too narrow, by our tests."], "structure": {"cell": {"a": 6.729, "b": 11.407, "c": 8.196, "beta": 107.08}, "sites": [["K", "4g", 0, 0.1866, 0], ["Na", "4h", 0, 0.3355, 0.5], ["P", "4i", 0.0536, 0, 0.6443], ["S", "4i", 0.2097, 0, 0.2817], ["S", "8j", 0.2247, 0.148, 0.7117]], "relaxed_in": "r²SCAN+rVV10", "starting_structure": "a calculated one, made by putting other elements into a structure from the Materials Project or the Crystallography Open Database and relaxing it with the learned potential PET-OMat"}, "values": {"electron_mass_mₑ": 1.0, "electron_masses_by_direction_mₑ": {"along b": 0.77, "at 4° from the normal to the bc plane": 0.81, "at 4° from c": 2.9}, "electron_density_of_states_mass_mₑ": 1.2, "effective_density_of_conduction_states_at_300_K_per_cm3": 3.5e+19, "conduction_bottom_at": "zone-boundary point k = (0, 0, 0.5)", "distance_to_the_next_conduction_band_eV": 0.44, "hole_mass_mₑ": 2.1, "hole_masses_by_direction_mₑ": {"along b": 0.94, "at 3° from a": 3.2, "at 3° from the normal to the ab plane": 11}, "hole_density_of_states_mass_mₑ": 4.3, "effective_density_of_valence_states_at_300_K_per_cm3": 2.2e+20, "valence_top_at": "near k = (0.23, 1, −0.12)", "distance_to_the_next_valence_band_eV": 0.22}, "ground_state": {"method": "r²SCAN+rVV10", "program": "dft", "energy_above_hull_meV_per_atom": 9, "magnetic_order": "none"}, "run_times": {"this_property": ["r²SCAN+rVV10 single point with band energies, 5 runs (12 atoms, 32 k-points): from 7 s (bands at 261 k-points) to 20 s (bands at 320 k-points) on 16 vCPUs, summing to 66 s.", "r²SCAN+rVV10 single point with band energies (12 atoms, 32 k-points, bands at 1 k-point): 8 s on 4 vCPUs (Intel Xeon).", "BoltzTraP2, band interpolation and Boltzmann transport (12 atoms, 5 bands, 578 irreducible k-points): 6 s on 4 vCPUs (AMD EPYC).", "Together these used 19 vCPU-minutes."]}}